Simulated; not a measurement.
{"formula": "CsCeTiS4", "space_group": "P2_1/m", "property": "magnetic ground state among collinear orders", "method": {"name": "r²SCAN+rVV10", "program": "dft", "known_error": "On compounds of Ce, Yb and the actinides in our tests, it told rightly whether a magnet has a net moment or is an antiferromagnet in 29 of 41, and gave moments to 30 of 43 that have no magnetic order. Its competing phases and elements may have used any of our builds. Put on one zero, their energies agreed within 0.13 meV per atom in nine of ten, but about one magnetic run in fifty ended in another state."}, "notes": ["The moments are spins alone, and a site's is that within a sphere whose radius is about 0.4 of its atom's shortest bond.", "r²SCAN leaves the 4f electron of trivalent Ce at the Fermi level, which can make an insulator a metal. A partly filled 4f shell has several states in r²SCAN, and a calculation can end in one that is up to 0.1 eV per atom above the lowest.", "The moment on Ce is the spin alone, without the orbital moment, which opposes the spin and is usually larger."], "caution": "Some of these results are doubtful; see the notes after them.", "structure": {"cell": {"a": 6.774, "b": 6.734, "c": 9.429, "beta": 108.85}, "sites": [["Cs", "2e", 0.2286, 0.25, 0.4395], ["Ce", "2e", 0.2722, 0.25, 0.9518], ["Ti", "2e", 0.7164, 0.25, 0.8297], ["S", "2e", 0.9177, 0.25, 0.6819], ["S", "2e", 0.9236, 0.25, 0.0673], ["S", "4f", 0.4908, 0.5059, 0.798]], "relaxed_in": "r²SCAN+rVV10", "starting_structure": "a calculated one from the Alexandria database"}, "values": {"magnetic_order": "ferromagnetic", "kind_of_order_is_decided_in_this_method": false, "net_moment_μB_per_formula_unit": 1.0, "magnetisation_T": 0.057, "site_moments_μB": {"Ce": 0.97}, "list_of_orders": [{"order": "spins opposed in half of the Ce–Ce pairs at 4.46 Å, half at 5.29 Å, all at 6.73 Å, none at 6.77 Å and half at 8.79 Å", "energy_meV_per_magnetic_atom": -0.3}, {"order": "parallel spins", "energy_meV_per_magnetic_atom": 0}, {"order": "spins opposed in none of the Ce–Ce pairs at 4.46 Å, none at 5.29 Å, none at 6.73 Å, none at 6.77 Å and all at 8.79 Å", "energy_meV_per_magnetic_atom": 0.0}, {"order": "spins opposed in all of the Ce–Ce pairs at 4.46 Å, all at 5.29 Å, none at 6.73 Å, none at 6.77 Å and none at 8.79 Å", "energy_meV_per_magnetic_atom": 0.1}]}, "ground_state": {"method": "r²SCAN+rVV10", "program": "dft", "energy_above_hull_meV_per_atom": 26}, "notes_on_the_results": {"notes": ["By their coarse meshes of k-points, the list's energies can be several meV off.", "The lowest orders that were compared lie within 1 meV per magnetic atom of each other, so in this method the crystal would order only below about 10 K, if at all, unless other pairs of spins couple more strongly.", "The magnetic order is undecided, since the lowest states are too close to rank with confidence. One of them has opposed spins and no net moment, and the values are for another.", "This is the lowest state found from 11 collinear starts. The list's distances and energies, per Ce, are from rougher runs with fewer k-points, on the structure relaxed from parallel spins. With the full k-points, and relaxed only where that promised a gain, the best other state lies 0.1 meV per Ce higher. The list leaves out further states, from +0.1 up.", "Beside the open 4f shell of trivalent Ce, the gap in r²SCAN+rVV10 usually opens at the 4f levels, and one of this size was typically a third of HSE06's in our tests."]}}